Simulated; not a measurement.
{"formula": "BaAlBrCl4", "space_group": "C2/m", "property": "orbital make-up of the electronic states", "method": {"name": "r²SCAN+rVV10, with Löwdin's projections of the states", "program": "our DFT code", "known_error": "In our tests on 61 crystals, our DFT code and VASP agreed within 0.05 eV on a centre and 1 point on a share nine times in ten, but another choice of orbitals often changes a share by 10 to 60% of itself, and typically moves a centre by 0.1 eV, or by 0.3 for an early metal's d and 0.7 for a metal's p."}, "notes": ["Our DFT code projects the states on free atoms' orbitals, made orthogonal by Löwdin's method, and our own script averages over energy, so counts and shares are approximate.", "A shell's centre is the mean energy of the middle 80% of its filled states, over all its element's atoms, and its marks are the means around their 10% and 90% points. Its count includes its share of the bonds, so a formally empty shell has one too.", "Energies are from the valence-band top, and states are counted down to −17 eV. A shell may have gaps between its marks, so its centre is a mean and needn't be a level. Weight in a distant band can pull a mark far out, and the centre too.", "The shares of the highest filled and the lowest empty state are means over any states that are degenerate with them. Those within 0.3 eV can differ, since a flatter band nearby can outweigh that state.", "The empty d shell of Ba is projected on for the shares, and not for the counts.", "The d shell of Ba is wide enough to take in part of the neighbours' states, so its weight in the filled states can be too high.", "These states are calculated without spin–orbit coupling, which would split Ba 5p and Br 4p.", "The remaining notes are on the crystal's structure and ground state.", "The gap of a halide in r²SCAN+rVV10 is typically 25 to 35% too narrow, by our tests."], "caution": "Some of these results are doubtful; see the notes after them.", "values": {"filled_shells": {"Ba 5p": {"electrons_per_atom": 6.0, "centre_eV": -11.55, "lower_mark_eV": -12.2, "upper_mark_eV": -11.2}, "Al 3p": {"electrons_per_atom": 1.4, "centre_eV": null, "lower_mark_eV": null, "upper_mark_eV": -3.1}, "Br 4p": {"electrons_per_atom": 5.8, "centre_eV": -0.39, "lower_mark_eV": -0.9, "upper_mark_eV": -0.1}, "Cl 3p": {"electrons_per_atom": 5.5, "centre_eV": -2.79, "lower_mark_eV": -4.6, "upper_mark_eV": -1.8}}, "shares_within_0.3_eV_of_the_valence_band_top_percent": {"Br 4p": 91, "Ba 5d": 4, "Cl 3p": 3, "the rest": 1}, "shares_within_0.3_eV_of_the_conduction_band_bottom_percent": {"Ba 5d": 10, "Cl 3p": 8, "Al 3p": 1, "Br 4p": 1, "the rest": 80}, "shares_of_the_highest_filled_state_percent": {"Br 4p": 92, "Cl 3p": 3, "Ba 5d": 3, "the rest": 2}, "shares_of_the_lowest_empty_state_percent": {"Cl 3p": 6, "Ba 5d": 4, "the rest": 90}}, "structure": {"cell": {"a": 12.001, "b": 9.655, "c": 8.596, "beta": 104}, "sites": [["Ba", "4i", 0.199, 0, 0.1249], ["Al", "4i", 0.3625, 0, 0.7386], ["Br", "4i", 0.0368, 0, 0.7859], ["Cl", "4i", 0.24, 0, 0.5147], ["Cl", "4i", 0.4665, 0, 0.2913], ["Cl", "8j", 0.1609, 0.3266, 0.1116]], "relaxed_in": "r²SCAN+rVV10", "starting_structure": "a calculated one from the Alexandria database"}, "ground_state": {"method": "r²SCAN+rVV10", "program": "our DFT code", "energy_above_hull_meV_per_atom": 93, "magnetic_order": "none"}, "notes_on_the_results": {"notes": ["Part of Al 3p lies far down, among the s bands, which pull its lower mark down to −15.2 eV, and can pull its centre too, which comes out at −8.63 eV, so neither is given as a value.", "The highest energy at which Ba 5p holds most of the states is −11.14 eV, and the next band begins 5.20 eV above that.", "The rest of the states lies in shells that aren't named, such as most elements' outer s, or in no orbital, as between the atoms. At the conduction-band bottom it is so large that the named shells are a poor description. Most metals' empty p shells aren't projected on, so their neighbours' counts and shares take in part of that weight."]}, "run_times": {"this_property": ["Our DFT code, r²SCAN+rVV10 single point with density of states, 2 runs (14 atoms, 48 k-points, 448-point k-mesh for the density of states): 22 to 37 s each on 16 vCPUs.", "Of these, the runs added for the analysis of the shells (methods run: r²SCAN+rVV10) used 5.9 vCPU-minutes.", "Of these, the runs added for the analysis of the band edges (methods run: r²SCAN+rVV10) used 9.9 vCPU-minutes.", "A calculation may also rest on runs that weren't added for it."]}}